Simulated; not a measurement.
{"material": "ErAu on ZnO(10-10)", "family": "contacts to zinc oxide and gallium oxide", "design": {"semiconductor": "ZnO", "face": "(10-10)", "contact": "ErAu"}, "name": "ErAu on ZnO(10-10)", "semiconductor": "ZnO", "semiconductor_face": "(10-10)", "contact": "ErAu", "contact_structure": "relaxed from COD 1510124", "contact_space_group": "Pm-3m", "spin": "none, so any magnetic order is left out", "terminating_element": null, "segregated_element": null, "method": "Periodic cells of alternating semiconductor and contact, each with two interfaces and its own orientation of the contact, which takes the strain. The learned potential PET-MAD chose each cell's endings and arrangement. Our DFT code then relaxed all but the semiconductor's middle in r²SCAN (PAW, 480 eV). That build's own runs of the bulk crystals set its energies and levels against tables of the crystals' lattices, energies of formation and HSE06 band edges. A barrier joins r²SCAN's Fermi level to the bulk's HSE06 band edges through the electrostatic potential in that middle, with spin–orbit coupling in the valence edge. It and the interface energy are means of the cell's two interfaces. The interface energy is against the bulk semiconductor and the strained contact, whose strain energy is the learned potential's, at the chemical potentials given, which are in the middle of any range that is left free, and against the pure element for any added atoms. That with no reservoir has each cell at the potentials that favour it least, of those that the two crystals allow. A relaxation has settled once its forces are under 0.12 eV/Å and the next step promises under 0.03 eV, or once they are under 0.35 eV/Å and two steps have gained under 0.03 eV.", "check_against_measurements": {"summary": "This method failed its comparison with measurements on such contacts. Against published electron barriers of 28 contacts on ZnO and β-Ga₂O₃, it was 0.57 eV off (root mean square), and 0.28 eV too low on average. The difference between two contacts was 0.75 eV off, which is worse than the 0.25 eV of predicting none, as it makes barriers vary with the metal far more than measured ones do. Compounds and interface energies are unchecked. That comparison came before the search was made to favour stoichiometric faces, and a rerun of most of its cases was still worse than predicting none. The calculated gaps of ZnO and β-Ga₂O₃ are only 2.50 and 4.19 eV, against a measured 3.35 (as quoted in Allen's thesis, University of Canterbury, 2008) and 4.88 (as quoted by Mock et al., Physical Review B 96, 245205, 2017), so hole barriers are probably too low. So these values are this method's, and aren't known to be a real contact's.", "properties": {}}, "notes": ["the 4f electrons of Er are held in the core, as for a trivalent atom", "every interface is clean and at 0 K; the search lets the outer 3 to 4 Å of each crystal mix, which for a reactive metal can take up most or all of the contact, as that may be only 11 Å thick", "the search is short and can miss the lowest arrangement, and the barriers have no image lowering or band bending", "the k-mesh is shifted to leave out the zone's centre, so states at a band's very edge aren't sampled; a negative barrier means that the Fermi level lies in the band, and its size is rough", "VASP supplied the band edges' small steps from the k-mesh to the true extrema, and the spin–orbit shift", "the learned potential was given Y in place of Er", "in choosing the cells, any more or less O than a stoichiometric face has was priced at whichever end of the semiconductor's range of chemical potentials favours it least"], "caution": "Some of these results are doubtful; see the notes after them.", "electron_barrier_eV": -0.39, "hole_barrier_eV": 2.89, "hse06_band_gap_eV": 2.5, "interface_energy_J_per_m2": -3.51, "interface_energy_with_no_reservoir_J_per_m2": -0.85, "values_are": "means over the cells", "cells_without_a_result": 0, "barrier_standard_error_eV": 0.38, "barrier_standard_error_is": "from the difference between a cell's two interfaces", "chemical_potentials_against_the_elements_eV": {"Zn": -1.64, "O": -1.64, "Er": -0.94, "Au": -0.94}, "cells": [{"contact_face": "(100)", "contact_strains_percent": [4.5, -2.8], "area_angstrom2": 50.8, "formula": "Au16Er20O49Zn41", "electron_barrier_eV": -0.39, "hole_barrier_eV": 2.89, "interface_energy_J_per_m2": -3.51, "rough_electron_barriers_at_the_semiconductors_upper_and_lower_faces_from_the_field_in_its_middle_eV": [-0.78, -0.01], "k_mesh": [6, 4, 1], "largest_force_eV_per_angstrom": 0.073, "relaxation_settled": true, "thickest_mixed_layer_angstrom": 1.4, "contact_atoms": 36, "contact_atoms_over_3.6_angstrom_from_the_semiconductors": 19, "structure_from_the_learned_potential": {"lattice_angstrom": [[0.0, 5.226, 0.0], [-9.716, 0.0, 0.0], [2.039, 1.208, 37.579]], "species": ["Au", "Au", "Au", "Au", "Er", "Er", "O", "O", "Er", "Zn", "O", "O", "Er", "O", "Zn", "O", "Zn", "O", "Zn", "O", "O", "O", "O", "Zn", "Zn", "Zn", "Zn", "O", "Zn", "O", "Zn", "O", "Zn", "O", "Zn", "O", "Zn", "O", "Zn", "O", "Zn", "O", "Zn", "O", "Zn", "O", "Zn", "O", "Zn", "O", "Zn", "O", "Zn", "O", "Zn", "O", "Zn", "O", "Zn", "O", "Zn", "O", "Zn", "O", "Zn", "O", "Zn", "O", "Zn", "O", "Zn", "O", "Zn", "O", "Zn", "Zn", "Zn", "O", "O", "O", "Zn", "Zn", "O", "Zn", "O", "O", "O", "Zn", "O", "Zn", "Zn", "Zn", "O", "O", "Er", "O", "O", "Er", "O", "O", "Er", "Er", "Au", "Au", "Au", "Au", "Er", "Er", "Er", "Er", "Au", "Au", "Au", "Au", "Er", "Er", "Er", "Er", "Au", "Au", "Au", "Au", "Er", "Er", "Er", "Er"], "cartesian_positions_angstrom": [[-4.337, 0.464, -13.086], [-2.075, 2.564, -13.069], [-9.259, 0.17, -12.815], [-7.671, 2.701, -12.236], [-6.343, 5.213, -10.974], [-1.968, 5.049, -10.793], [-5.229, 3.578, -10.422], [-1.954, 2.944, -10.263], [-9.695, 2.449, -9.66], [-6.866, 2.804, -9.51], [-0.229, 0.321, -9.531], [-3.218, 0.329, -9.251], [-3.891, 2.384, -9.281], [-5.971, 1.067, -9.194], [-6.416, 0.087, -7.535], [-6.474, 3.333, -7.531], [-9.72, 5.149, -7.565], [-0.02, 3.137, -7.583], [-3.226, 5.13, -7.35], [-3.294, 3.16, -7.334], [-8.11, 0.623, -6.645], [-1.565, 0.564, -6.547], [-4.834, 0.651, -6.493], [-8.075, 2.619, -6.576], [-1.61, 2.541, -6.511], [-4.983, 2.618, -6.427], [-4.86, 0.015, -4.627], [-4.867, 3.271, -4.624], [-1.613, -0.012, -4.64], [-1.614, 3.233, -4.688], [-8.098, 0.022, -4.707], [-8.098, 3.251, -4.723], [-6.478, 2.62, -3.74], [-6.478, 0.64, -3.74], [-3.239, 2.62, -3.74], [-3.239, 0.64, -3.74], [0.0, 2.62, -3.74], [0.0, 0.64, -3.74], [-3.239, 0.008, -1.87], [-3.239, 3.253, -1.87], [0.0, 0.008, -1.87], [0.0, 3.253, -1.87], [-6.478, 0.008, -1.87], [-6.478, 3.253, -1.87], [-4.858, 2.62, -0.935], [-4.858, 0.64, -0.935], [-1.619, 2.62, -0.935], [-1.619, 0.64, -0.935], [-8.097, 2.62, -0.935], [-8.097, 0.64, -0.935], [-1.619, 0.008, 0.935], [-1.619, 3.253, 0.935], [-8.097, 0.008, 0.935], [-8.097, 3.253, 0.935], [-4.858, 0.008, 0.935], [-4.858, 3.253, 0.935], [-3.239, 2.62, 1.87], [-3.239, 0.64, 1.87], [0.0, 2.62, 1.87], [0.0, 0.64, 1.87], [-6.478, 2.62, 1.87], [-6.478, 0.64, 1.87], [0.0, 0.008, 3.74], [0.0, 3.253, 3.74], [-6.478, 0.008, 3.74], [-6.478, 3.253, 3.74], [-3.239, 0.008, 3.74], [-3.239, 3.253, 3.74], [-1.629, 2.591, 4.581], [-1.618, 0.621, 4.707], [-8.086, 2.604, 4.604], [-8.105, 0.629, 4.714], [-4.857, 2.606, 4.646], [-4.858, 0.625, 4.714], [-8.076, 5.182, 6.535], [-1.693, 5.168, 6.524], [-4.851, 5.206, 6.562], [-4.835, 3.223, 6.55], [-1.596, 3.206, 6.499], [-8.082, 3.21, 6.558], [-6.448, 2.585, 7.437], [0.007, 2.42, 7.126], [-6.492, 0.612, 7.502], [-3.202, 2.566, 7.416], [-0.037, 0.535, 7.507], [-3.238, 0.592, 7.556], [-6.407, 3.266, 9.325], [-6.573, 0.047, 9.362], [-3.012, 3.231, 9.243], [-0.151, 0.001, 9.341], [-3.192, 5.212, 9.436], [-4.718, 2.608, 10.037], [-8.245, 0.684, 10.274], [-4.912, 0.656, 10.314], [-7.792, 2.69, 10.937], [-1.61, 0.592, 10.572], [0.005, 3.568, 10.477], [-1.934, 2.661, 11.174], [-3.979, 3.314, 11.71], [-7.189, 4.33, 12.229], [-5.126, 4.969, 12.374], [-9.357, 5.145, 12.259], [-0.082, 2.566, 13.701], [-2.37, 0.725, 14.11], [-4.811, 2.366, 13.914], [-7.336, 0.959, 14.201], [-7.269, 3.441, 15.359], [-4.843, 0.649, 16.104], [-2.42, 3.327, 15.384], [-9.711, 0.641, 15.989], [-7.275, 1.318, 17.756], [-4.865, 3.29, 17.497], [-2.403, 1.273, 17.706], [-9.685, 3.252, 17.315], [-7.301, 3.877, 19.18], [-4.798, 1.11, 19.6], [-2.392, 3.838, 19.147], [-9.724, 1.157, 19.538], [-7.25, 1.556, 21.203], [-4.844, 3.71, 21.059], [-2.396, 1.637, 21.344], [-9.759, 3.749, 21.089], [-7.244, 4.025, 22.974], [-4.907, 1.474, 23.102], [-2.514, 4.162, 22.97], [-9.599, 1.274, 22.989]]}, "structure_relaxed_in_r2scan": {"lattice_angstrom": [[0.0, 5.226, 0.0], [-9.716, 0.0, 0.0], [2.075, 1.116, 37.181]], "species": ["Au", "Au", "Au", "Au", "Er", "Er", "O", "O", "Er", "Zn", "O", "O", "Er", "O", "Zn", "O", "Zn", "O", "Zn", "O", "O", "O", "O", "Zn", "Zn", "Zn", "Zn", "O", "Zn", "O", "Zn", "O", "Zn", "O", "Zn", "O", "Zn", "O", "Zn", "O", "Zn", "O", "Zn", "O", "Zn", "O", "Zn", "O", "Zn", "O", "Zn", "O", "Zn", "O", "Zn", "O", "Zn", "O", "Zn", "O", "Zn", "O", "Zn", "O", "Zn", "O", "Zn", "O", "Zn", "O", "Zn", "O", "Zn", "O", "Zn", "Zn", "Zn", "O", "O", "O", "Zn", "Zn", "O", "Zn", "O", "O", "O", "Zn", "O", "Zn", "Zn", "Zn", "O", "O", "Er", "O", "O", "Er", "O", "O", "Er", "Er", "Au", "Au", "Au", "Au", "Er", "Er", "Er", "Er", "Au", "Au", "Au", "Au", "Er", "Er", "Er", "Er", "Au", "Au", "Au", "Au", "Er", "Er", "Er", "Er"], "cartesian_positions_angstrom": [[-4.358, 0.505, -12.922], [-2.091, 2.585, -12.954], [-9.3, 0.277, -12.752], [-7.546, 2.663, -12.229], [-6.388, 5.206, -10.888], [-1.918, 5.101, -10.769], [-5.228, 3.61, -10.372], [-1.919, 3.04, -10.229], [-9.677, 2.498, -9.672], [-6.828, 2.785, -9.468], [-0.208, 0.408, -9.515], [-3.173, 0.399, -9.256], [-3.837, 2.426, -9.338], [-5.919, 1.085, -9.167], [-6.408, 0.087, -7.538], [-6.483, 3.343, -7.487], [-9.722, 5.164, -7.587], [-0.028, 3.145, -7.607], [-3.233, 5.143, -7.388], [-3.305, 3.164, -7.378], [-8.113, 0.629, -6.638], [-1.568, 0.568, -6.547], [-4.826, 0.645, -6.479], [-8.093, 2.626, -6.587], [-1.622, 2.545, -6.542], [-4.972, 2.614, -6.445], [-4.859, 0.008, -4.634], [-4.865, 3.264, -4.624], [-1.613, -0.011, -4.659], [-1.616, 3.23, -4.699], [-8.098, 0.022, -4.723], [-8.103, 3.251, -4.716], [-6.478, 2.62, -3.74], [-6.478, 0.64, -3.74], [-3.239, 2.62, -3.74], [-3.239, 0.64, -3.74], [0.0, 2.62, -3.74], [0.0, 0.64, -3.74], [-3.239, 0.008, -1.87], [-3.239, 3.253, -1.87], [0.0, 0.008, -1.87], [0.0, 3.253, -1.87], [-6.478, 0.008, -1.87], [-6.478, 3.253, -1.87], [-4.858, 2.62, -0.935], [-4.858, 0.64, -0.935], [-1.619, 2.62, -0.935], [-1.619, 0.64, -0.935], [-8.097, 2.62, -0.935], [-8.097, 0.64, -0.935], [-1.619, 0.008, 0.935], [-1.619, 3.253, 0.935], [-8.097, 0.008, 0.935], [-8.097, 3.253, 0.935], [-4.858, 0.008, 0.935], [-4.858, 3.253, 0.935], [-3.239, 2.62, 1.87], [-3.239, 0.64, 1.87], [0.0, 2.62, 1.87], [0.0, 0.64, 1.87], [-6.478, 2.62, 1.87], [-6.478, 0.64, 1.87], [0.0, 0.008, 3.74], [0.0, 3.253, 3.74], [-6.478, 0.008, 3.74], [-6.478, 3.253, 3.74], [-3.239, 0.008, 3.74], [-3.239, 3.253, 3.74], [-1.63, 2.6, 4.612], [-1.619, 0.625, 4.71], [-8.085, 2.612, 4.635], [-8.104, 0.632, 4.714], [-4.856, 2.614, 4.677], [-4.858, 0.629, 4.716], [-8.088, 5.199, 6.557], [-1.686, 5.192, 6.554], [-4.85, 5.219, 6.58], [-4.833, 3.234, 6.575], [-1.606, 3.222, 6.516], [-8.084, 3.221, 6.576], [-6.449, 2.598, 7.473], [-0.003, 2.459, 7.192], [-6.495, 0.622, 7.535], [-3.199, 2.582, 7.474], [-0.032, 0.556, 7.557], [-3.246, 0.604, 7.592], [-6.423, 3.269, 9.38], [-6.569, 0.054, 9.391], [-3.014, 3.248, 9.306], [-0.162, 0.058, 9.409], [-3.206, 5.227, 9.48], [-4.721, 2.606, 10.107], [-8.223, 0.664, 10.389], [-4.94, 0.652, 10.391], [-7.84, 2.711, 10.906], [-1.644, 0.668, 10.572], [-0.024, 3.614, 10.581], [-1.949, 2.693, 11.209], [-3.983, 3.345, 11.762], [-7.198, 4.192, 12.32], [-5.169, 4.946, 12.404], [-9.276, 5.123, 12.314], [-0.09, 2.527, 13.713], [-2.352, 0.636, 14.079], [-4.77, 2.347, 13.978], [-7.308, 0.893, 14.29], [-7.271, 3.414, 15.274], [-4.809, 0.58, 16.063], [-2.392, 3.277, 15.36], [-9.733, 0.618, 15.954], [-7.266, 1.338, 17.669], [-4.84, 3.237, 17.413], [-2.406, 1.32, 17.692], [-9.669, 3.23, 17.207], [-7.303, 3.901, 19.043], [-4.816, 1.122, 19.469], [-2.383, 3.885, 19.061], [-9.702, 1.18, 19.415], [-7.247, 1.641, 21.044], [-4.833, 3.726, 20.894], [-2.403, 1.694, 21.136], [-9.75, 3.761, 20.915], [-7.232, 4.062, 22.785], [-4.884, 1.484, 22.875], [-2.552, 4.146, 22.881], [-9.627, 1.272, 22.747]]}}], "notes_on_the_results": {"notes": ["in cell 1 one or more of the contact's atoms have at least four O neighbours, as in their oxide, which the mixed layer's thickness can miss; the barrier is that of this reacted interface", "in cell 1 the two interfaces together hold much more O than the semiconductor's formula gives, as the search could add and remove atoms; a real contact with less O to draw on could have another barrier", "at electron barriers under 0.37 eV the Fermi level is inside r²SCAN's own conduction band, whose electrons may hold the barrier up", "a negative interface energy may mean that the two crystals gain by reacting, or may come from where a free chemical potential was put in its range. The barrier is that of the arrangements found, and another search could give a different one", "the search could add or remove atoms at the chemical potentials given, as if from a reservoir, and the interface energy includes what that gained; had the two crystals been their only source, with pure elements left over, the same cells would give −0.85 J/m², or less if those elements reacted in turn", "the bulk lattices, and any relaxation that isn't's, with its printed forces, are from older builds, which hold a lanthanide's 4f shell in the core by other PAW files: pslibrary's, with an added f projector"]}, "run_times": ["structure search with the learned potential PET-MAD (126 atoms): 558 s on 16 vCPUs (AMD EPYC).", "r²SCAN relaxation in our DFT code (126 atoms): 219 s on 16 vCPUs (AMD EPYC).", "r²SCAN single point of a contact's cell in our DFT code (126 atoms): 529 s on 32 vCPUs (Intel Xeon).", "r²SCAN single point of the bulk semiconductor in our DFT code (4 atoms): 3 s on 16 vCPUs (AMD EPYC).", "r²SCAN single points of the bulk references in our DFT code, 6 runs (1 to 4 atoms): 3 to 8 s each on 8 vCPUs (AMD EPYC, Intel Xeon)."]}